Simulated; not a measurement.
{"title": "Diffusion of Sc through RhAl, by Rh vacancies", "series": ["Guests in RhAl, on the Rh site", "Sc in intermetallic compounds, on a host atom's site"], "method": "Plane-wave PAW DFT in our DFT code, in a neutral periodic cell of the ideal crystal, of fixed size, at 0 K, with no zero-point energy or spin–orbit coupling. The learned potential PET-OMat-S 1.0 proposed starting structures, and gives none of the values. r²SCAN relaxed them with quicker settings: a 2×2×2 k-mesh, a smearing of 0.2 eV, coarser grids, larger cores for a host's late metals, and plane waves that fade out around 390 eV. r²SCAN's energies are single points at those structures, on a 8×8×8 mesh (interpolated from a coarser one) with that cutoff at 450 eV and a search for lower electronic and magnetic states, and are extrapolated from a smearing of 0.1 eV to none. PBEsol, RPBE and optB86b-vdW gave single points on the coarse mesh, with spin only where r²SCAN has moments and with those structures stretched to each one's own lattice, and take r²SCAN's correction for the mesh.", "search": "The potential found 7 forms and tried 43 paths between them. r²SCAN then made 8 relaxations, screened the saddles that could matter by single points, and made 4 climbing-image elastic bands, from bent starts. No saddle's vibrations were calculated. The search allows one vacancy, within 5.4 Å of the guest, and at most one host atom on a wrong site, so it leaves out clusters of vacancies. This is diffusion through the perfect lattice, while in a real film grain boundaries are often much faster.", "definitions": "The migration barrier is the highest saddle of the lowest path found on which the guest can travel without end, over the defect's lowest form. The pair has to travel as a whole, so the vacancy must also get round the guest, or leave it and come back. A binding energy is positive where the two attract. The activation energies are the highest saddle over the lone guest on its site, with and without the cost of making the vacancy, and hold at low temperature while few guests are paired. But where a vacancy costs less than the binding energy, most guests on these sites are paired in equilibrium, so the one with equilibrium vacancies counts from the pair, and equals the migration barrier. Clusters aren't allowed for. A guest that prefers another sort of site has to pay that difference too. A removed host atom goes to a reservoir at either of two limits. Each is where the host meets that pure element (face-centred cubic Rh; face-centred cubic Al) or, if that comes first, where the other element's vacancies cost nothing. Each method has its own limits, which are named as in r²SCAN. These are outer bounds, which ignore antisites, the host's other compounds and any that the guest would form. A relaxation volume is by how much the defect would swell a free crystal, and directions are on the conventional cell's three axes.", "known_errors": "Against measurements, the main method's activation energies with equilibrium vacancies, taken at a pure element's chemical potential or midway between the two and not at these records' narrower limits, were 51% off on average (2.25 eV, and at worst 101% too high, for Mo in MoSi₂) for 10 cases in TiC, ZrC, NbC, NiAl, MoSi₂, TiSi₂, CoSi₂ and TiN, and 9 were too high. That misses our mark for the values. The other functionals erred alike. The cell's size and the search's limits explain a part. The rest, which wasn't tested, is probably that real samples are off stoichiometry, and diffuse by clusters of defects or along boundaries. So diffusion in a real film may be many decades faster. The barrier wasn't checked apart from the other terms. In tests, a final mesh 1.6 times as dense moved 9 barriers by 0.01 eV on average (0.4% of their size, and 0.03 eV at most), and 21 vacancies' formation energies by 0.03 eV on average (1.4% of their size, and 0.13 eV at most). Cells of twice the size moved 14 barriers by 0.09 eV on average (3.0% of their size, and 0.39 eV at most), and 12 vacancies' formation energies by 0.07 eV on average (2.3% of their size, and 0.29 eV at most). VASP in our DFT code's place moved 7 barriers by 0.01 eV on average (0.3% of their size, and 0.02 eV at most), and 4 vacancies' formation energies by 0.01 eV on average (0.3% of their size, and 0.02 eV at most). The search can miss a lower path or form. Of 53 routes that a test searched again, twice as hard and with other potentials, 4 ended with a saddle or a resting form over 0.1 eV lower, and 2 with one that much higher, by up to 23% of the barrier. Binding energies are less sure in proportion. The denser mesh moved 7 of them by 0.03 eV on average (9% of their size, and 0.06 eV at most), and the larger cells moved 10 by 0.04 eV (10%, and 0.14 eV at most).", "doubts": ["Some of these results are doubtful; see the notes after them."], "host": {"name": "RhAl", "structure": "CsCl type", "space_group": "Pm-3m (221)", "r²SCAN lattice constants, Å": [2.979, 2.979, 2.979], "r²SCAN bulk modulus, GPa": 213, "supercell": "108 sites, at least 12.64 Å from their images", "formation energy, eV per atom": {"r²SCAN": -1.16, "PBEsol": -1.09, "RPBE": -1.06, "optB86b-vdW": -1.07}, "r²SCAN mean Bader charges, e": {"Rh": -2.15, "Al": 2.15}, "r²SCAN chemical potentials, in eV from the pure elements'": {"Rh-rich (where Al vacancies cost nothing)": {"Rh": -0.2, "Al": -2.13}, "Al-rich (where Rh vacancies cost nothing)": {"Rh": -1.98, "Al": -0.34}}}, "values": {"migration barrier, eV": {"r²SCAN": 3.84, "PBEsol": 3.77, "RPBE": 3.41, "optB86b-vdW": 3.57}, "vacancy's formation energy, eV": {"against pure Rh": {"r²SCAN": 1.98, "PBEsol": 1.94, "RPBE": 1.82, "optB86b-vdW": 1.85}, "Rh-rich (where Al vacancies cost nothing)": {"r²SCAN": 1.78, "PBEsol": 1.94, "RPBE": 1.59, "optB86b-vdW": 1.73}, "Al-rich (where Rh vacancies cost nothing)": {"r²SCAN": 0.0, "PBEsol": 0.0, "RPBE": 0.0, "optB86b-vdW": 0.0}}, "activation energy with equilibrium vacancies, eV": {"Rh-rich (where Al vacancies cost nothing)": {"r²SCAN": 5.33, "PBEsol": 5.42, "RPBE": 4.73, "optB86b-vdW": 5.03}, "Al-rich (where Rh vacancies cost nothing)": {"r²SCAN": 3.84, "PBEsol": 3.77, "RPBE": 3.41, "optB86b-vdW": 3.57}}, "binding energy of the lowest pair, eV": {"r²SCAN": 0.3, "PBEsol": 0.28, "RPBE": 0.27, "optB86b-vdW": 0.27}, "activation energy at a fixed concentration of vacancies, eV": {"r²SCAN": 3.55, "PBEsol": 3.49, "RPBE": 3.14, "optB86b-vdW": 3.3}, "r²SCAN binding energy of a pair 5.16 Å apart, eV": 0.23, "the path's highest hop that moves the guest": {"in which": "an atom of Al moves 2.43 Å and the guest moves 2.4 Å", "its top over the lowest pair, eV": {"r²SCAN": 1.85, "PBEsol": 1.81, "RPBE": 1.68, "optB86b-vdW": 1.8}}, "directions": "That barrier is for travel in all three dimensions.", "agreement": "r²SCAN, PBEsol, RPBE and optB86b-vdW put the migration barrier from 3.41 to 3.84 eV, a spread of 11% of r²SCAN's value."}, "rates": {"about": "Each is log₁₀ of a rate in s⁻¹, as ν exp(−E/kT) with that functional's energy. ν is 4.3 THz, the frequency in a sine-shaped well of the limiting hop's r²SCAN height, length and mass. That leaves out the entropy and the number of equivalent hops, which can add two or more decades, and an error of 0.1 eV is 0.75 decades at 400 °C.", "one pair's passages over the highest saddle": {"100 °C": {"r²SCAN": -39.3, "PBEsol": -38.3, "RPBE": -33.4, "optB86b-vdW": -35.6}, "400 °C": {"r²SCAN": -16.1, "PBEsol": -15.6, "RPBE": -12.9, "optB86b-vdW": -14.1}, "800 °C": {"r²SCAN": -5.4, "PBEsol": -5.1, "RPBE": -3.4, "optB86b-vdW": -4.1}}}, "the lowest form, in r²SCAN": {"form": "The guest is on a site of Rh, 0.05 Å from its centre. Empty site: Rh (4.2 Å from the guest).", "guest's nearest atoms' distances, Å": {"Al": [2.71, 2.71, 2.71, 2.71, 2.72, 2.72, 2.74, 2.74], "Rh": [2.91, 2.92, 2.92, 2.92, 2.98, 2.99]}, "guest's Bader charge, e": 1.36, "guest's Bader volume, Å³": 10.0, "guest's moment, μB": 0.0, "relaxation volume, Å³": 5.1, "atoms around the guest (x y z from it, Å)": "Al 1.62 1.46 1.62; Al 1.62 -1.46 1.62; Al -1.61 1.56 1.53; Al -1.61 -1.56 1.53; Al 1.53 1.56 -1.61; Al 1.53 -1.56 -1.61; Al -1.60 1.55 -1.60; Al -1.60 -1.55 -1.60; Rh -0.08 0.00 2.91; Rh 2.92 0.00 -0.08; Rh -0.03 -2.92 -0.03; Rh -0.03 2.92 -0.04; Rh -2.98 0.00 -0.04; Rh -0.04 0.00 -2.99"}, "the highest saddle, in r²SCAN": {"on a hop in which": "an atom of Rh moves 3.06 Å", "that atom's nearest atoms' distances, Å": {"Al": [2.26, 2.32, 2.32, 2.33]}, "guest's nearest atoms' distances, Å": {"Al": [2.64, 2.68, 2.7, 2.7, 2.73, 2.73, 2.75, 2.75], "Rh": [2.83, 2.92, 2.93, 2.96, 2.96, 3.07]}, "guest's Bader charge, e": 1.34, "guest's Bader volume, Å³": 10.0, "guest's moment, μB": 0.0, "relaxation volume, Å³": 11.8, "atoms around the guest (x y z from it, Å)": "Al 1.45 -1.67 1.45; Al -1.56 1.53 -1.56; Al 1.61 1.49 -1.57; Al -1.58 1.49 1.61; Al 1.68 1.34 1.68; Al -1.53 -1.66 -1.53; Al -1.54 -1.65 1.56; Al 1.56 -1.65 -1.54; Rh 0.01 2.83 0.01; Rh 0.02 -0.08 -2.92; Rh -2.93 -0.08 0.02; Rh -0.01 -0.09 2.96; Rh 2.96 -0.09 0.00; Rh 0.00 -3.07 0.00"}, "path": {"about": "Energies here are r²SCAN's with the quicker settings, over form A, which is the lowest with the final ones. These hops can be repeated without end, and each round advances the guest by 2.11 Å along [1 -1 0] on average.", "forms": {"A": {"energy, eV": 0.0, "form": "The guest is on a site of Rh, 0.05 Å from its centre. Empty site: Rh (4.2 Å from the guest)."}, "B": {"energy, eV": 0.06, "form": "The guest is on a site of Rh, 0.11 Å from its centre. Empty site: Rh (5.0 Å from the guest)."}, "C": {"energy, eV": 0.6, "form": "The guest is on a site of Al, 0.15 Å from its centre. Empty or shared site: Rh (2.4 Å from the guest). An atom of Al (2.7 Å from the guest) stands on a site of Rh."}}, "hops": [{"from": "A", "to": "B", "in which": "an atom of Rh moves 3.06 Å", "top, eV": 3.77}, {"from": "B", "to": "A", "in which": "an atom of Rh moves 3.06 Å", "top, eV": 3.77}, {"from": "A", "to": "C", "in which": "an atom of Al moves 2.43 Å and the guest moves 2.4 Å", "top, eV": 1.83}, {"from": "C", "to": "C", "in which": "an atom of Al moves 2.47 Å and an atom of Al moves 2.47 Å", "top, eV": 2.12}, {"from": "C", "to": "A", "in which": "an atom of Al moves 2.43 Å and the guest moves 2.4 Å", "top, eV": 1.83}]}, "notes_on_the_results": {"doubts": ["In r²SCAN the guest and a vacancy on the Rh sites still attract by 0.23 eV when 5.16 Å apart. If that comes from the cell's size, that site's solution, binding and activation energies are off by up to as much.", "A host atom's hop limits the path, and atoms can take wrong sites well under its top. Cycles with two host atoms on wrong sites weren't tried, so the barrier is an upper bound."]}, "run_times": ["r²SCAN relaxation of the perfect supercell, in our DFT code (108 atoms): 87 s on 16 vCPUs (AMD EPYC).", "r²SCAN single points at the full cutoff, on the fine mesh with a search for lower electronic states, and on the coarse mesh, in our DFT code, 8 runs (107 to 108 atoms): 43 to 46 s each on one H100.", "single points in PBEsol, RPBE, optB86b-vdW, in our DFT code, 4 runs (107 to 108 atoms): 10 to 34 s each on one H100.", "relaxations of a reference crystal or molecule in each functional, in our DFT code, 8 runs (1 to 2 atoms): 5 to 20 s each on 8 vCPUs (AMD EPYC).", "a search for forms and paths with the learned potential PET-OMat-S 1.0, which only proposes structures (107 atoms): 441 s on 8 vCPUs (AMD EPYC).", "a stretch of the search for the lowest path, which is many r²SCAN relaxations and elastic bands, in our DFT code (107 atoms): 64 s on one H100.", "a search for single sites' forms with the learned potential PET-OMat-S 1.0, which only proposes structures, 2 runs (107 to 108 atoms): 45 to 233 s each on 4 vCPUs (AMD EPYC).", "r²SCAN relaxations of one site, in our DFT code, 2 runs (107 to 108 atoms): 32 to 43 s each on 8 vCPUs (AMD EPYC, AMD EPYC 9755)."]}